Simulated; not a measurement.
{"formula": "Mo15Se19", "space_group": "P6_3/m", "property": "vacancy", "of": {"defect": "Se vacancy", "site": ["Se", "4e", 0, 0, 0.1608], "charge": 0}, "method": {"name": "r²SCAN supercell, relaxed in a fixed cell", "program": "dft", "known_error": "In 25 pure metals the vacancy's energy was 0.3 eV from the measured one on average and up to 1.1 eV off; no alloy or metallic compound was checked, and of magnetic compounds only two oxides, whose O vacancies were 0.3 and 0.9 eV too high."}, "notes": ["It is in a supercell of 68 atoms that repeats every 9.6 Å.", "In the compound the chemical potential of Se is at most its element's, and wherever it is lower, the vacancy costs less by as much.", "An element's sites are numbered in the order in which the structure lists them."], "structure": {"cell": {"a": 9.614, "c": 19.773}, "sites": [["Mo", "6h", 0.1684, 0.5119, 0.25], ["Mo", "12i", 0.018, 0.1674, 0.0591], ["Mo", "12i", 0.1838, 0.6842, 0.1342], ["Se", "4e", 0, 0, 0.1608], ["Se", "4f", "1/3", "2/3", 0.0322], ["Se", "6h", 0.0352, 0.6897, 0.25], ["Se", "12i", 0.0054, 0.373, 0.1444], ["Se", "12i", 0.0308, 0.3246, 0.5476]], "relaxed_in": "r²SCAN", "starting_structure": "a calculated one from the Materials Project"}, "values": {"formation_energy_with_its_atom_put_in_its_element_eV": 2.46, "the_same_with_no_atom_moved_eV": 2.71, "element_as": "trigonal Se (space group P3_121)", "change_of_net_moment_muB": 0.0}, "ground_state": {"method": "r²SCAN", "program": "dft", "energy_above_hull_meV_per_atom": 47, "magnetic_order": "none"}, "notes_on_the_results": {"notes": ["Of the sites that DFT relaxed, the cheapest is Se1.", "Relaxing moves the nearest atoms: 3 Mo by 0.09 Å outwards.", "A learned potential (PET-OMat) gave DFT its first guesses, and found no other low minimum by pushing the atoms around this vacancy. Also relaxed: Se4, 0.11 eV higher (its largest move is Mo's 0.27 Å); Se2, 0.17 eV higher (its largest move is Mo's 0.13 Å); Se5, 0.25 eV higher (its largest move is Se's 0.18 Å); Se3, 0.29 eV higher. Part of that comparison is only on the relaxation's coarser k-points."]}, "run_times": {"this_property": ["The learned potential PET-OMat, relaxations of a supercell with a vacancy (67 atoms, 5 defect positions): 54 s on 16 vCPUs (AMD EPYC).", "r²SCAN relaxation in a fixed cell, 4 runs (18 k-points): from 90 s (67 atoms, 7 steps) to 4.8 min (67 atoms, 9 steps) on 16 vCPUs (AMD EPYC), summing to 11 min.", "r²SCAN relaxation in a fixed cell, 3 runs (67 atoms, 18 k-points): from 6 s (7 steps) to 8 s (10 steps) on one H100 GPU, summing to 21 s.", "r²SCAN single point, 10 runs (67 atoms): from 2.4 min (108 k-points) to 7.0 min (18 k-points, spin-polarised) on 16 vCPUs (AMD EPYC), summing to 45 min.", "r²SCAN single point, 5 runs (67 atoms, 18 k-points, spin-polarised): 7 to 8 s each on one H100 GPU, summing to 37 s.", "r²SCAN single point, 6 runs: from 68 s (68 atoms, 18 k-points) to 8.8 min (68 atoms, 108 k-points) on 4 vCPUs, summing to 23 min.", "Together these used 17 vCPU-hours and 58 s of an H100.", "Its runs, timed or not, include those on the perfect crystal, but not any shared ones behind its element's energy."]}}